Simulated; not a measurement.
{"formula": "Ti3Al0.25Si0.75C2", "space_group": "P6_3/mmc", "property": "random alloy", "of": {"alloy": "Ti3Al1-xSixC2", "x": 0.75}, "method": {"name": "r²SCAN on a special quasirandom cell of 96 atoms, at 0 K and without the entropy of mixing", "program": "The DFT code, and icet 4.0 for the arrangement", "known_error": "We have no test on such alloys, and in our tests on eight alloys of two metals, the mixing energy missed the measured or fitted one by 17 meV per atom on average, and by 48 in Cu–Au."}, "notes": ["In our tests two codes' mixing energies differed by up to 1.3 meV per atom, which here would be 0.04 eV in the interaction parameter.", "Neither end member was found to have moments, and the cell was calculated without spin.", "The cell holds only 4 Al atoms, so it is a rough stand-in for a random alloy.", "The distances are means over each shared site's 12 nearest atoms."], "structure": {"cell": {"a": 3.068, "c": 17.89}, "sites": [["Ti", "2a", 0, 0, 0], ["Ti", "4f", "1/3", "2/3", 0.1331], [{"Al": 0.25, "Si": 0.75}, "2b", 0, 0, 0.25], ["C", "4f", "1/3", "2/3", 0.5718]], "relaxed_in": "r²SCAN", "starting_structure": "one between the relaxed Ti3AlC2 and Ti3SiC2, both begun in the structure of Ti3AlC2, which is a calculated one from the Materials Project"}, "values": {"mixing_energy_meV_per_atom": -0.7, "interaction_parameter_eV_per_shared_site": -0.023, "formation_energy_eV_per_atom": -0.917, "density_g_per_cm3": 4.45, "volume_Å3_per_atom": 12.15, "volume_above_vegards_law_percent": -0.1, "mean_nearest_neighbour_distances_Å": {"Ti–Al": 2.77, "Ti–Si": 2.73, "Al–Al": 3.04, "Al–Si": 3.02, "Si–Si": 3.11}}, "ground_state": {"method": "r²SCAN", "program": "dft", "energy_above_hull_meV_per_atom": 0}, "notes_on_the_results": {"notes": ["The mixing energy takes the end members on the cell's own k-points, and would be −0.4 meV per atom with them on their usual meshes. In our tests on small cells of metals, the k-points left errors of up to 4 meV per atom in the mixing energy.", "The structure is the supercell's average, in Ti3AlC2's symmetry, and the atoms lie up to 0.15 Å from its sites. A learned potential took the relaxation's first steps, and DFT finished it.", "The formation energy is relative to ω-Ti (lower in r²SCAN than its usual form), fcc Al, diamond Si and graphite.", "Another structure of this formula, one from the Materials Project in space group P6_3/mmc, lies 2 meV per atom above the crystal, which counts as a tie, and has nearly the same volume."]}, "run_times": {"this_property": ["r²SCAN single point, 13 runs (12 atoms): from 8 s (288 k-points, light settings) to 20 s (576 k-points) on 4 vCPUs, summing to 3.0 min.", "r²SCAN single point (96 atoms, 72 k-points): 3.7 min on 16 vCPUs (AMD EPYC).", "r²SCAN relaxation, 3 runs: from 5 s (12 atoms, 288 k-points, 5 steps) to 5.9 min (96 atoms, 50 k-points, 4 steps) on 16 vCPUs (AMD EPYC), summing to 6.1 min.", "r²SCAN relaxation (12 atoms, 162 k-points, 5 steps): 14 s on 4 vCPUs (AMD EPYC).", "r²SCAN single point with band energies, 2 runs (12 atoms, 507 k-points, bands at 153 k-points): 7 to 8 s each on 16 vCPUs (AMD EPYC).", "The learned potential PET-MAD, first guess at the structure, which DFT may not use (12 atoms): 11 s on 4 vCPUs (AMD EPYC).", "The learned potential PET-MAD, relaxations of the shaken end members, with the choice of their supercell (96 atoms): 55 s on 4 vCPUs (AMD EPYC).", "icet and the learned potential PET-MAD, search for a special quasirandom structure, and its relaxation to start DFT from (96 atoms): 47 s on 4 vCPUs (AMD EPYC).", "Together these used 3.0 vCPU-hours.", "Its runs, timed or not, include those on its pure end members."]}}